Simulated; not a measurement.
{"formula": "Sr3Ga3SbSi2O14", "space_group": "P321", "property": "doping limits", "method": {"name": "r²SCAN supercells of the charged native defects, at one k-point, corrected for their size, and set against HSE06's band edges", "program": "VASP 6.6.1, with our DFT code for the band edges and the permittivity, and pydefect 0.10.1 for the correction", "known_error": "Where two crystals' limits differed by 0.75 eV or more, the one with the lower value had reached the higher measured carrier density in 26 of 26 p-type pairs, mostly against three oxides, and 36 of 47 n-type ones, and in wide gaps the limits can be too hopeful by 0.7 eV or more."}, "notes": ["A limit is the Fermi level at which the first of these native defects costs nothing, and says nothing of whether a dopant dissolves or is shallow.", "The remaining notes are on the crystal's structure and ground state.", "The gap in r²SCAN is typically 20 to 30% too narrow, by our tests."], "values": {"host_band_gap_eV": 5.51, "p_type_limit_above_valence_band_eV": null, "n_type_limit_below_conduction_band_eV": null, "growth_for_these_limits": "the best for each doping"}, "structure": {"cell": {"a": 8.286, "c": 5.091}, "sites": [["Sr", "3e", 0.4324, 0, 0], ["Ga", "3f", 0.7493, 0, 0.5], ["Sb", "1a", 0, 0, 0], ["Si", "2d", "1/3", "2/3", 0.4674], ["O", "2d", "1/3", "2/3", 0.7812], ["O", "6g", 0.094, 0.2223, 0.7711], ["O", "6g", 0.1681, 0.6952, 0.3348]], "relaxed_in": "r²SCAN", "starting_structure": "a calculated one from the Materials Cloud three-dimensional crystals database, as copied in the data set Massive Atomic Diversity"}, "ground_state": {"method": "r²SCAN", "program": "our DFT code", "energy_above_hull_meV_per_atom": 0, "magnetic_order": "none"}, "notes_on_the_results": {"notes": ["The limits are from vacancies of Sr, Ga, Sb, Si and O; the vacancy of a whole SiO₄ ion; interstitial Sr, Ga, Sb, Si and O; the antisites O on Sr, O on Ga, O on Si, O on Sb, Sr on O, Ga on O, Ga on Sr, Si on O, Si on Sr, Si on Ga, Sb on O, Sb on Sr, Sb on Ga, Sb on Si, Sr on Ga, Sr on Sb, Ga on Si, Ga on Sb and Si on Sb. Net charges are in brackets, with any spin. With its electrons paired, each is taken at its usual charges, or, if it has none, at growing charges of both signs, up to one that is too great for it, and beyond 4 only as far as its ions' full charges lead. Unpaired electrons are tried where one of those states has a level for them. A listed state needn't be the defect's stable one anywhere in the gap, and at a high charge may include carriers that the host traps beside it. No molecular ion was calculated as an interstitial. The supercell has 69 atoms, and its images lie 9.7 Å apart. There, at one mean-value k-point, away from Γ, VASP relaxed 264 defect structures with PBEsol, and then, with r²SCAN, each defect's best at each charge that it held. A relaxation stops, often at its first step in the second functional, once it is predicted to gain under 4 meV more in the first or 8 meV in the second, and that gain is counted. One that runs out of steps may have up to 50 meV left. The size correction (after Kumagai and Oba) uses a static permittivity of 10.7 to 16.2 by axis.", "Aligned by the mean electrostatic potential, HSE06's valence-band top lies 0.83 eV below r²SCAN's, and its conduction-band bottom 0.33 eV above r²SCAN's, whose gap is 4.35 eV with the supercell's settings. These values leave out spin–orbit coupling, which hardly changes the ground state's gap. HSE06 can make a gap this wide too narrow, and both limits too hopeful. In our tests the limits were up to 0.7 eV too hopeful in main-group oxides and nitrides, and the gaps fell shortest in salts, while those of titanates and a tantalate were about right. The chemical potentials are bounded by the crystal's competing phases, calculated in our DFT code with r²SCAN at 0 K, and by O₂ at 1000 K and 1 bar, with free energies from CODATA and the NIST-JANAF tables. Any lower form of its own formula is ignored.", "p-type limit: not settled, since the whole cell rearranged around one form of the O vacancy (2+), which might pin first. The structures that did settle put it at 1.63 eV or more, counted from the valence-band top into the gap. With the Fermi level at that value, Si on Ga (+) and Sb on Ga (2+) cost nothing. This is with chemical potentials, counted from the elements at 0 K, of −5.69 eV for Sr, −3.57 eV for Ga, −3.72 eV for Sb, −7.68 eV for Si and −1.10 eV for O, in equilibrium with O₂ gas at 1000 K and 1 bar, solid Sr₂Ga₂SiO₇ (structure by analogy) and solid SrGa₁₂O₁₉ from the Materials Project. The limit depends on how stable solid Sr₂Ga₂SiO₇ really is, for which only a predicted structure was used.", "In that growth, with the Fermi level at the valence-band top, the formation energies, in the order in which the donors would pin it, are −1.63 eV for Si on Ga (+), −3.26 eV for Sb on Ga (2+), −6.15 eV for the SiO₄ vacancy (4+), −6.15 eV for the SiO₄ vacancy (5+, spin 1/2), −5.63 eV for Ga on O (5+), −2.02 eV for the O vacancy (2+), −2.94 eV for interstitial Ga (3+), −4.60 eV for Ga on O (6+, spin 1/2), −2.24 eV for the SiO₄ vacancy (3+, spin 1/2), −2.91 eV for Sr on O (4+), −0.72 eV for Sb on Si (+), −2.71 eV for Ga on O (4+, spin 1/2), −3.75 eV for Sb on O (7+), −1.51 eV for Sb on Sr (3+), −1.92 eV for interstitial Si (4+), −2.87 eV for Sb on O (6+, spin 1/2), −1.98 eV for Si on O (6+), −1.59 eV for interstitial Sb (5+), −0.59 eV for interstitial Sr (2+), −1.22 eV for Sb on O (5+), −0.86 eV for interstitial Sb (4+, spin 1/2), −0.29 eV for interstitial Sb (3+), −0.07 eV for Sb on Sr (2+, spin 1/2), −0.13 eV for Si on O (5+, spin 1/2), 0.08 eV for Ga on O (3+), 0.49 eV for Sb on O (4+, spin 1/2), 0.28 eV for interstitial Ga (2+, spin 1/2), 0.43 eV for Sr on O (3+, spin 1/2), 0.61 eV for interstitial Si (3+, spin 1/2), 0.57 eV for Si on Sr (2+), 0.95 eV for Si on Sr (3+, spin 1/2), 0.80 eV for Ga on Sr (2+, spin 1/2), 0.49 eV for Sb on Ga (+, spin 1/2), 1.70 eV for Sb on O (3+), 0.67 eV for Ga on Sr (+), 0.78 eV for Sb on Sr (+), 0.78 eV for the O vacancy (+, spin 1/2), 5.22 eV for O on Sb (4+, spin 1/2), 2.66 eV for Sr on O (2+), 4.18 eV for Si on O (3+, spin 1/2), 3.27 eV for interstitial Sb (2+, spin 1/2), 3.36 eV for Ga on O (2+, spin 1/2), 5.32 eV for O on Sb (3+), 3.78 eV for O on Si (2+), 4.42 eV for Sb on O (2+, spin 1/2), 5.13 eV for O on Ga (2+, spin 1/2), 6.15 eV for O on Sr (2+, spin 1), 3.27 eV for interstitial Ga (+), 6.67 eV for O on Sb (2+, spin 3/2), 6.78 eV for Si on O (2+), 4.74 eV for Si on Sr (+, spin 1/2), 5.25 eV for O on Si (+, spin 1/2), 6.07 eV for O on Ga (+, spin 1), 6.25 eV for Ga on O (+), 6.88 eV for Sr on O (+, spin 1/2), 7.02 eV for O on Sr (+, spin 1/2), 7.30 eV for Sb on O (+), 7.68 eV for O on Sb (+, spin 1) and 10.07 eV for Si on O (+, spin 1/2). Where a defect costs more at a greater charge, by these energies it never takes that charge with the Fermi level in the gap. For a lower form of interstitial Si (4+), a lower form of interstitial Sb (5+), O on Sr (3+), a lower form of Ga on O (2+, spin 1/2), Si on O (4+), a lower form of Si on O (6+) and a lower form of Si on O (3+, spin 1/2) there is only a rough estimate from PBEsol, by which each would pin the Fermi level later. Si on Ga (+) has 4 O at 1.64 Å, where Ga had 4 O at 1.83 to 1.86 Å.", "n-type limit: not settled, since the whole cell rearranged around Ga on Sb (4−), which might pin first. The structures that did settle put it at 0.63 eV or more, counted from the conduction-band bottom into the gap. With the Fermi level at that value, the Sr vacancy (2−) and Ga on Sb (2−) cost nothing. This is with chemical potentials, counted from the elements at 0 K, of −4.66 eV for Sr, −2.00 eV for Ga, 0.00 eV for Sb, −4.60 eV for Si and −2.36 eV for O, in equilibrium with elemental Sb, solid SrSb₂O₄ (structure by analogy) and solid SrSiO₃ from the Materials Project. The limit depends on how stable solid SrSb₂O₄ really is, for which only a predicted structure was used.", "In that growth, with the Fermi level at the conduction-band bottom, the formation energies, in the order in which the acceptors would pin it, are −1.27 eV for the Sr vacancy (2−), −1.27 eV for Ga on Sb (2−), −0.57 eV for Ga on Si (−), −0.91 eV for interstitial O (2−), −1.30 eV for the Ga vacancy (3−), −1.05 eV for O on Sr (4−), −1.27 eV for the Sb vacancy (5−), −0.23 eV for Si on Sb (−), −0.51 eV for O on Sb (7−), −0.03 eV for Sr on Sb (3−), 0.84 eV for O on Sb (6−, spin 1/2), 0.99 eV for the Sb vacancy (4−, spin 1/2), 1.77 eV for O on Sb (5−), 0.51 eV for Sb on Si (−), 1.85 eV for O on Ga (3−), 2.98 eV for O on Sb (4−, spin 1/2), 0.82 eV for Sr on Ga (−), 1.79 eV for the Ga vacancy (2−, spin 1/2), 3.63 eV for Sb on O (3−), 2.76 eV for O on Sr (2−), 3.23 eV for Sr on Sb (2−, spin 1/2), 1.72 eV for Ga on Sr (−), 5.18 eV for O on Sb (3−), 3.95 eV for O on Ga (2−, spin 1/2), 4.04 eV for Sb on O (2−, spin 1/2), 2.17 eV for Ga on Sb (−, spin 1/2), 2.23 eV for interstitial O (−, spin 1/2), 10.34 eV for Si on O (4−), 8.93 eV for Ga on O (3−), 5.98 eV for O on Si (2−), 3.57 eV for the Sr vacancy (−, spin 1/2), 7.41 eV for O on Sb (2−, spin 1/2), 7.55 eV for Si on O (2−), 3.91 eV for Sb on O (−), 8.73 eV for Ga on O (2−, spin 1/2), 5.50 eV for O on Sr (−, spin 1/2), 6.01 eV for Ga on O (−), 7.00 eV for O on Ga (−), 8.18 eV for O on Si (−, spin 1/2), 8.87 eV for Si on O (−, spin 1/2) and 10.76 eV for O on Sb (−, spin 1). Where a defect costs more at a greater charge, by these energies it never takes that charge with the Fermi level in the gap. For the Si vacancy (4−), O on Sr (3−), O on Ga (5−), O on Si (4−), Sr on O (2−), a lower form of Ga on O (3−), a lower form of Si on O (4−) and Si on O (3−) there is only a rough estimate from PBEsol, by which each would pin the Fermi level later. Around the Sr vacancy (2−), its 8 nearest O (at first 2.52 to 2.92 Å away) move by 0.1 to 0.3 Å outwards.", "O on Sr (4+), O on Ga (3+), O on Si (4+) and O on Si (3+) are left out, since each doesn't hold that charge here, and takes electrons from the valence band or from distant atoms. O on Si (6−), Sr on O (4−), Ga on Si (3−) and Ga on Si (2−) are left out, since each doesn't hold that charge here, and gives electrons to the conduction band or to distant atoms. Whether a defect holds a charge was tested only in PBEsol or r²SCAN, so a state that is left out might be held with the Fermi level between r²SCAN's band edge and HSE06's. A hole or an electron in a wide orbital that is made of a band's own states is taken to move with that band's edge from r²SCAN to HSE06. The formation energies above include that change, which is 0.83 eV for O on Sr (2+, spin 1), 0.83 eV for O on Sr (+, spin 1/2), 0.83 eV for Ga on O (6+, spin 1/2), 0.83 eV for Ga on Sr (2+, spin 1/2), 0.83 eV for Si on Sr (3+, spin 1/2) and 0.83 eV for the Sr vacancy (−, spin 1/2)."]}, "run_times": {"this_property": ["Our DFT code, r²SCAN single point (23 atoms, 36 k-points): 17 s on 4 vCPUs (AMD EPYC).", "Our DFT code, HSE06 single point with band energies (23 atoms, 36 k-points, bands at 2 k-points): 90 s on 16 vCPUs (AMD EPYC).", "Our DFT code, r²SCAN single point with band energies (23 atoms, 72 k-points, bands at 4 k-points): 17 s on 4 vCPUs (AMD EPYC).", "Our DFT code, r²SCAN DFPT Γ-point phonons, permittivity and Born charges with their ground state (23 atoms, 36 k-points, further k-points of its own for the field's response): 61 s on 16 vCPUs (AMD EPYC).", "pydefect, finite-size charge corrections, 371 runs: 2 to 3 s each on 4 vCPUs, summing to 13 min.", "Our DFT code, r²SCAN DFPT permittivity and Born charges with their ground state (23 atoms, 36 k-points, further k-points of its own for the field's response): 16 s on 16 vCPUs (AMD EPYC).", "Our DFT code, RPA@r²SCAN dielectric matrix at one q-point with its ground state (23 atoms, 2 k-points, 1,263 empty bands, 150 eV screening cutoff): 42 s on 16 vCPUs (AMD EPYC).", "Our DFT code, DD-RSH-CAM single point (23 atoms, 36 k-points): 74 s on 16 vCPUs (AMD EPYC).", "Our DFT code, DD-RSH-CAM's screened stand-in single point with band energies, 2 runs (23 atoms, 36 k-points): 94 s (bands at 1 k-point) and 2.0 min (bands at 2 k-points) on 16 vCPUs (AMD EPYC).", "Its runs, timed or not, include those on the perfect crystal, and any on an element, but not those behind its hull of competing phases."]}}